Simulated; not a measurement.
{"formula": "BaDyCuTe3", "space_group": "Cmcm", "property": "infrared spectrum", "method": {"name": "r²SCAN+rVV10, from the harmonic vibrations at Γ and the Born charges, with the response to a field in r²SCAN", "program": "our DFT code", "known_error": "In our tests of r²SCAN on 200 measured infrared and Raman lines of 41 crystals, half of the frequencies were within 1.6% and nine in ten within 7%, soft ones worst, but no intensity was compared with a measurement; none of those tests used our PAW files with 4f in the core."}, "notes": ["By symmetry, the optical modes are 5Ag + 4B1g + B2g + 5B3g, seen in Raman spectra alone; 6B1u + 6B2u + 4B3u, seen in infrared spectra alone; and 2Au, seen in neither.", "Only a few kinds of bond are examined in naming a mode's motion, so it may also stretch others.", "The lines are at their harmonic, transverse frequencies. Stability away from Γ wasn't calculated. Intensities are areas, averaged over directions and for a mole of the formula as it's written. A relative one has the largest as 100, and is null where symmetry forbids the line. Brackets give the direction of the field that is absorbed. Only the main shares of the kinetic energy are given.", "The values leave out spin–orbit coupling.", "The remaining notes are on the crystal's structure and ground state.", "Dy is calculated as trivalent, with its 4f electrons held in the core, so their moment and levels are left out. Its PAW file is pslibrary's, regenerated with an added f projector that was set by agreement with VASP.", "r²SCAN+rVV10 puts Cu's and Ag's filled d levels too high, so such a compound's gap is typically 0.6 to 1.1 eV too narrow, and can close.", "With spin–orbit coupling a gap in r²SCAN+rVV10 is usually too narrow, so it needn't be nearer the real one than the gap without.", "The ground state's values with spin–orbit coupling are our DFT code's without it, plus the changes that VASP finds in r²SCAN, since our DFT code can't add it with our PAW files that hold 4f electrons in the core."], "caution": "The crystal's structure or ground state is in some doubt; see the notes after the results.", "values": {"infrared_active_lines": 16, "strongest_line_cm-1": 113, "its_intensity_km_per_mol": 271, "total_intensity_km_per_mol": 928, "highest_polar_longitudinal_frequency_cm-1": 173, "lines": [{"frequency_cm-1": 34, "symmetry": "B1u (∥ c)", "relative_intensity": 2, "raman_active": false, "kinetic_energy": "Te 41%, Dy 33%, Ba 25%"}, {"frequency_cm-1": 43, "symmetry": "Au", "relative_intensity": null, "raman_active": false, "kinetic_energy": "Dy 57%, Te 43%"}, {"frequency_cm-1": 45, "symmetry": "B1g", "relative_intensity": null, "raman_active": true, "kinetic_energy": "Te 43%, Cu 37%, Ba 20%"}, {"frequency_cm-1": 49, "symmetry": "B3u (∥ a)", "relative_intensity": 3, "raman_active": false, "kinetic_energy": "Cu 39%, Te 34%, Dy 27%"}, {"frequency_cm-1": 55, "symmetry": "B1u (∥ c)", "relative_intensity": 8, "raman_active": false, "kinetic_energy": "Te 45%, Dy 31%, Cu 23%"}, {"frequency_cm-1": 55, "symmetry": "Ag", "relative_intensity": null, "raman_active": true, "kinetic_energy": "Te 47%, Ba 32%, Cu 22%"}, {"frequency_cm-1": 57, "symmetry": "B3g", "relative_intensity": null, "raman_active": true, "kinetic_energy": "Te 48%, Ba 35%, Cu 16%"}, {"frequency_cm-1": 69, "symmetry": "B3g", "relative_intensity": null, "raman_active": true, "kinetic_energy": "Ba 47%, Cu 28%, Te 25%"}, {"frequency_cm-1": 72, "symmetry": "B2u (∥ b)", "relative_intensity": 9, "raman_active": false, "kinetic_energy": "Te 52%, Cu 23%, Dy 17%"}, {"frequency_cm-1": 75, "symmetry": "B1g", "relative_intensity": null, "raman_active": true, "kinetic_energy": "Ba 55%, Cu 23%, Te 23%"}, {"frequency_cm-1": 77, "symmetry": "Ag", "relative_intensity": null, "raman_active": true, "kinetic_energy": "Ba 53%, Te 33%"}, {"frequency_cm-1": 83, "symmetry": "B3u (∥ a)", "relative_intensity": 0, "raman_active": false, "kinetic_energy": "Ba 65%, Dy 20%"}, {"frequency_cm-1": 85, "symmetry": "B1u (∥ c)", "relative_intensity": 18, "raman_active": false, "kinetic_energy": "Ba 55%, Te 20%, Dy 19%"}, {"frequency_cm-1": 87, "symmetry": "B2u (∥ b)", "relative_intensity": 29, "raman_active": false, "kinetic_energy": "Ba 58%, Te 31%"}, {"frequency_cm-1": 102, "symmetry": "B2g", "relative_intensity": null, "raman_active": true, "kinetic_energy": "Te 100%"}, {"frequency_cm-1": 108, "symmetry": "B2u (∥ b)", "relative_intensity": 3, "raman_active": false, "kinetic_energy": "Dy 59%, Cu 25%"}, {"frequency_cm-1": 108, "symmetry": "Au", "relative_intensity": null, "raman_active": false, "kinetic_energy": "Te 57%, Dy 43%"}, {"frequency_cm-1": 109, "symmetry": "B1g", "relative_intensity": null, "raman_active": true, "kinetic_energy": "Te 78%, Ba 21%"}, {"frequency_cm-1": 113, "symmetry": "B3u (∥ a)", "relative_intensity": 100, "raman_active": false, "kinetic_energy": "Te 57%, Dy 31%"}, {"frequency_cm-1": 119, "symmetry": "B3g", "relative_intensity": null, "raman_active": true, "kinetic_energy": "Te 84%"}, {"frequency_cm-1": 124, "symmetry": "B1u (∥ c)", "relative_intensity": 58, "raman_active": false, "kinetic_energy": "Te 39%, Dy 38%, Cu 21%"}, {"frequency_cm-1": 125, "symmetry": "Ag", "relative_intensity": null, "raman_active": true, "kinetic_energy": "Te 89%"}, {"frequency_cm-1": 125, "symmetry": "B2u (∥ b)", "relative_intensity": 15, "raman_active": false, "kinetic_energy": "Te 80%"}, {"frequency_cm-1": 127, "symmetry": "B1g", "relative_intensity": null, "raman_active": true, "kinetic_energy": "Te 56%, Cu 39%", "motion": "stretches Cu–Te"}, {"frequency_cm-1": 129, "symmetry": "B3u (∥ a)", "relative_intensity": 22, "raman_active": false, "kinetic_energy": "Te 56%, Cu 40%", "motion": "stretches Cu–Te"}, {"frequency_cm-1": 129, "symmetry": "Ag", "relative_intensity": null, "raman_active": true, "kinetic_energy": "Te 89%"}, {"frequency_cm-1": 138, "symmetry": "Ag", "relative_intensity": null, "raman_active": true, "kinetic_energy": "Cu 57%, Te 43%", "motion": "stretches Cu–Te"}, {"frequency_cm-1": 142, "symmetry": "B3g", "relative_intensity": null, "raman_active": true, "kinetic_energy": "Cu 52%, Te 47%", "motion": "stretches Cu–Te"}, {"frequency_cm-1": 143, "symmetry": "B2u (∥ b)", "relative_intensity": 22, "raman_active": false, "kinetic_energy": "Dy 55%, Te 44%"}, {"frequency_cm-1": 143, "symmetry": "B1u (∥ c)", "relative_intensity": 4, "raman_active": false, "kinetic_energy": "Cu 39%, Te 37%, Dy 24%", "motion": "stretches Cu–Te"}, {"frequency_cm-1": 145, "symmetry": "B3g", "relative_intensity": null, "raman_active": true, "kinetic_energy": "Te 96%"}, {"frequency_cm-1": 151, "symmetry": "B1u (∥ c)", "relative_intensity": 42, "raman_active": false, "kinetic_energy": "Te 65%, Dy 33%"}, {"frequency_cm-1": 152, "symmetry": "B2u (∥ b)", "relative_intensity": 11, "raman_active": false, "kinetic_energy": "Cu 39%, Te 32%, Dy 28%", "motion": "stretches Cu–Te"}]}, "structure": {"cell": {"a": 4.401, "b": 14.794, "c": 11.325}, "sites": [["Ba", "4c", 0, 0.2507, 0.25], ["Dy", "4a", 0, 0, 0], ["Cu", "4c", 0, 0.5331, 0.25], ["Te", "4c", 0, 0.9305, 0.25], ["Te", "8f", 0, 0.3628, 0.5609]], "relaxed_in": "r²SCAN+rVV10", "starting_structure": "a calculated one from the Materials Project"}, "ground_state": {"method": "r²SCAN+rVV10", "program": "our DFT code", "energy_above_hull_meV_per_atom": 0, "magnetic_order_without_4f_moments": "none"}, "notes_on_the_results": {"notes": ["The Born charges, as means over directions and each element's atoms, are 2.98 for Ba, 3.86 for Dy, 0.52 for Cu and −2.46 for Te. A line's dipole needn't follow from the mean Born charges, since their principal values run from 2.32 to 4.72 for Dy and from −3.32 to −1.92 for Te.", "The remaining notes are on the crystal's structure and ground state.", "The ground state's band edges weren't searched for again with spin–orbit coupling, so its gap with that may be too wide."]}, "run_times": {"this_property": ["Our DFT code, r²SCAN+rVV10 finite-difference Γ-point phonons with their ground state (12 atoms, 80 k-points): 7.4 min on 16 vCPUs (AMD EPYC).", "Our DFT code, r²SCAN DFPT permittivity and Born charges with their ground state (12 atoms, 80 k-points, 320-point k-mesh for the field's response in a reduced basis): 5.9 min on 16 vCPUs (AMD EPYC).", "Together these used 3.6 vCPU-hours."]}}